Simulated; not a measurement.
{"formula": "P2S7", "space_group": "P2_1/c", "property": "point defect", "of": {"defect": "Br on S's site", "site": ["S", "4e", 0.4476, 0.0969, 0.6187]}, "method": {"name": "r²SCAN+rVV10 supercell at one k-point, searched from several starting structures in PBEsol, corrected for its size, and set against HSE06's band edges", "program": "VASP 6.6.1, with our DFT code for the band edges and the permittivity, and pydefect 0.10.1 for the correction"}, "notes": ["The remaining notes are on the crystal's structure and ground state.", "The gap in r²SCAN+rVV10 is typically 20 to 30% too narrow, by our tests."], "caution": "Some of these results are doubtful; see the notes after them.", "structure": {"cell": {"a": 6.506, "b": 10.755, "c": 12.64, "beta": 93.64}, "sites": [["P", "4e", 0.02, 0.1824, 0.1005], ["P", "4e", 0.3432, 0.7059, 0.8197], ["S", "4e", 0.0325, 0.6461, 0.8224], ["S", "4e", 0.0766, 0.2204, 0.9414], ["S", "4e", 0.1533, 0.6571, 0.1058], ["S", "4e", 0.2336, 0.0708, 0.1548], ["S", "4e", 0.2875, 0.6205, 0.3942], ["S", "4e", 0.404, 0.7404, 0.6605], ["S", "4e", 0.4476, 0.0969, 0.6187]], "relaxed_in": "r²SCAN+rVV10", "starting_structure": "a calculated one from the Materials Project"}, "values": {"host_band_gap_eV": 2.96, "stable_charges": [1, 0, -1], "transition_levels": [{"charges": "+1/0", "above_valence_band_eV": 1.56, "below_conduction_band_eV": 1.4}, {"charges": "0/-1", "above_valence_band_eV": 1.8, "below_conduction_band_eV": 1.16}], "formation_energy_with_fermi_level_at_valence_band_top_eV": {"+1": 0.12, "0": 1.68, "-1": 3.48}, "formation_energy_with_fermi_level_in_mid_gap_eV": 1.6, "growth_for_these_energies": {"favours_the_defect": "most", "chemical_potentials_from_elements_at_0_K_eV": {"Br": -1.08, "S": -0.04}, "in_equilibrium_with": ["Br₂ gas at 1000 K and 1 bar", "solid P₄S₁₀ from the Materials Project"]}, "unpaired_electrons": {"+1": 0, "0": 1, "-1": 0}, "capture_of_a_carrier": {"charge_before": 0, "captures": "hole", "zero_phonon_line_eV": 1.56, "relaxation_energy_eV": 1.04, "mean_phonon_energy_meV": 19, "huang_rhys_factor": 54.6, "classical_barrier_to_nonradiative_capture_eV": 0.07, "emission_peak_if_radiative_eV": null, "emission_width_at_300_K_eV": null}}, "ground_state": {"method": "r²SCAN+rVV10", "program": "our DFT code", "energy_above_hull_meV_per_atom": 0, "magnetic_order": "none"}, "notes_on_the_results": {"notes": ["Charges from +1 to −1 were calculated, in a supercell of 72 atoms whose images lie 12.6 Å apart. There, at one mean-value k-point, away from Γ, VASP relaxed twelve defect structures with PBEsol, and then, with r²SCAN+rVV10, the best at each charge that the defect held. A relaxation stops, often at its first step in the second functional, once it is predicted to gain under 4 meV more in the first or 8 meV in the second, and that gain is counted. One that runs out of steps may have up to 50 meV left. The size correction (after Kumagai and Oba) uses a static permittivity of 4.6 to 6.9 by axis. Of three sites it is on the one that is lowest at a charge of +1, by 0.78 and 1.05 eV in PBEsol. Its other charges were started only there, and on another site its levels may differ. Of the seven sites that S has, only three were calculated.", "Aligned by the mean electrostatic potential, HSE06's valence-band top lies 0.37 eV below r²SCAN+rVV10's, and its conduction-band bottom 0.34 eV above r²SCAN+rVV10's, whose gap is 2.26 eV with the supercell's settings. Unless it is said below, a deep level stays put while those edges move, so its depth changes by that edge's shift.", "At a charge of +1, it has 1 P at 2.17 Å, where S had 1 P at 1.92 Å. At a charge of 0, with one unpaired electron and 80% of the atoms' spin on one Br, one P and one S, it has 1 P at 2.36 Å, where S had 1 P at 1.92 Å, and lies 0.4 Å off the site. At a charge of −1, it has 1 P at 2.59 Å and 2 S at 2.94 to 3.09 Å, where S had 1 P at 1.92 Å, and lies 0.8 Å off the site, and one S atom has moved 0.8 Å away from the defect's site.", "At a charge of 0 the defect can capture a hole from the valence-band top, which frees 1.56 eV. The atoms then move, by 7.8 amu^½ Å in mass-weighted distance, and give 1.04 eV to phonons, so the emission peaks at 0.53 eV. Of that relaxation, 0.04 eV is the correction for the cell's size, mostly for the ions' polarisation beyond it. The motion and its forces are only those within the cell. By the forces that set off that motion, the phonons' mean energy is 19 meV, and so the Huang–Rhys factor is 55. That makes the band 0.33 eV wide at half its height in the cold, and 0.56 eV at 300 K. The two states' parabolas cross 0.07 eV up, which is the classical barrier to capture without light. Any error in HSE06's gap passes into these energies. Stiff modes rule the phonons' mean energy, so the Huang–Rhys factor is a lower bound. By these energies so much of what the capture frees goes to phonons that it would hardly give light, so its peak and width are only for information. In our tests in GaN, this method's emission peaks were 0.15 to 0.9 eV too low.", "Br₂ is taken as no richer than at 1000 K and 1 bar, and all else is at 0 K. The supercell's shape and volume were held, and the strain around this Br reaches its images, so the formation energies may be too high or too low.", "Only the nearest neighbours are listed, so longer bonds may be left out. HSE06 often makes so wide a gap too narrow, by a few tenths of an eV or, in the widest, by over 2 eV, so levels may lie further from one edge or both than is given, and one just inside the true gap may be missed. The edges' error also passes into the formation energies of charged states, and of those with a shallow or localised carrier."], "on_the_method": {"known_error": "Twenty donors' levels were 0.15 eV from measured ones on average, but the seven deeper than 0.1 eV were 0.4 off and the worst 1.4; formation energies were 0.5 eV off for Schottky and Frenkel pairs, nearly all in halides, and a like calculation of neutral oxygen vacancies was 0.8 eV off."}}, "run_times": {"this_property": ["Our DFT code, r²SCAN single point (36 atoms, 12 k-points): 14 s on 4 vCPUs (AMD EPYC).", "Our DFT code, r²SCAN single point (36 atoms, 54 k-points): 11 s on 16 vCPUs (AMD EPYC).", "Our DFT code, r²SCAN single point with band energies, 3 runs (36 atoms, 12 k-points): from 10 s (bands at 9 k-points) to 25 s (bands at 61 k-points) on 16 vCPUs (AMD EPYC), summing to 51 s.", "Our DFT code, HSE06 single point with band energies (36 atoms, 8 k-points, bands at 2 k-points): 2.9 min on 32 vCPUs (AMD EPYC).", "Our DFT code, r²SCAN single point with band energies (36 atoms, 24 k-points, bands at 4 k-points): 12 s on 16 vCPUs (AMD EPYC).", "Our DFT code, r²SCAN DFPT Γ-point phonons, permittivity and Born charges with their ground state (36 atoms, 24 k-points, further k-points of its own for the field's response): 3.0 min on 16 vCPUs (AMD EPYC).", "pydefect, finite-size charge corrections, 13 runs: 2 to 3 s each on 4 vCPUs (AMD EPYC), summing to 34 s.", "Its runs, timed or not, include those on the perfect crystal, and any on an element, but not those behind its hull of competing phases."]}}